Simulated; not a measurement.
{"series": "Ions by the loss of X from GaFX2, in the gas", "what_changes": "the ligand X", "about": "These values are gathered from the members' own records, and the series may have further members that aren't given here. A pair of members is compared in the methods that have both. The methods disagree on it if two put it in opposite orders, each by more than any stated margin, and it's otherwise too close to tell if one is within that margin. Signs are counted likewise. A percentage is null where the mean size is within the margin. Agreement between methods doesn't show that they're right.", "quantities": [{"quantity": "the threshold at 0 K of dissociative attachment, with the electron on what is lost, in eV", "methods_and_checks": ["A threshold is the least energy that an electron has to bring for the parts at rest, with no barrier or resonance calculated, and a negative one means that the step gives out energy. Single points in PySCF, in a triple-zeta basis with diffuse functions (quadruple zeta for CCSD(T)), on ωB97X-D3(BJ) structures, with a shared spin–orbit shift and, unless the value is vertical, zero-point energy. A member may never have been made. Each ion has the lowest form that any start reached. Other isomers weren't searched for, and may lie lower. Thresholds of attachment aren't checked against measurements."], "members": [{"member": "e⁻ + GaH2F → GaHF + H⁻ (X = H)", "ωB97M-V": 2.55, "PBE0-D3(BJ)": 2.6, "r²SCAN-D4": 2.53, "B2GP-PLYP-D3(BJ)": 2.76, "CCSD(T)": 2.65}, {"member": "e⁻ + GaMe2F → GaMeF + CH3⁻ (X = Me)", "ωB97M-V": 3.15, "PBE0-D3(BJ)": 3.18, "r²SCAN-D4": 3.08, "B2GP-PLYP-D3(BJ)": 3.21, "CCSD(T)": 3.19}, {"member": "e⁻ + GaFCl2 → GaFCl + Cl⁻ (X = Cl)", "ωB97M-V": 0.52, "PBE0-D3(BJ)": 0.53, "r²SCAN-D4": 0.5, "B2GP-PLYP-D3(BJ)": 0.58, "CCSD(T)": 0.65}, {"member": "e⁻ + GaFBr2 → GaFBr + Br⁻ (X = Br)", "ωB97M-V": 0.19, "PBE0-D3(BJ)": 0.22, "r²SCAN-D4": 0.18, "B2GP-PLYP-D3(BJ)": 0.29, "CCSD(T)": 0.29}, {"member": "e⁻ + GaFI2 → GaFI + I⁻ (X = I)", "ωB97M-V": -0.2, "PBE0-D3(BJ)": -0.15, "r²SCAN-D4": -0.2, "B2GP-PLYP-D3(BJ)": -0.05, "CCSD(T)": -0.1}, {"member": "e⁻ + GaF(OH)2 → GaF(OH) + OH⁻ (X = OH, hydroxo)", "ωB97M-V": 2.53, "PBE0-D3(BJ)": 2.54, "r²SCAN-D4": 2.49, "B2GP-PLYP-D3(BJ)": 2.57, "CCSD(T)": 2.63}], "agreement": {"margin": 0.05, "all methods": {"on_each_member's_sign": {"agree": 5, "disagree": 0, "too_close_to_tell": 1}, "on_each_pair's_order": {"agree": 14, "disagree": 0, "too_close_to_tell": 1}}, "PBE0-D3(BJ) against ωB97M-V": {"on_each_member's_sign": {"agree": 6, "disagree": 0}, "on_each_pair's_order": {"agree": 14, "disagree": 0, "too_close_to_tell": 1}, "mean_difference": 0.03, "mean_absolute_difference_as_percent_of_the_mean_size": 2.0, "mean_absolute_difference_in_changes_between_members_as_percent_of_their_mean_size": 1.2}, "r²SCAN-D4 against ωB97M-V": {"on_each_member's_sign": {"agree": 6, "disagree": 0}, "on_each_pair's_order": {"agree": 14, "disagree": 0, "too_close_to_tell": 1}, "mean_difference": -0.0267, "mean_absolute_difference_as_percent_of_the_mean_size": 1.8, "mean_absolute_difference_in_changes_between_members_as_percent_of_their_mean_size": 1.7}, "B2GP-PLYP-D3(BJ) against ωB97M-V": {"on_each_member's_sign": {"agree": 5, "disagree": 0, "too_close_to_tell": 1}, "on_each_pair's_order": {"agree": 14, "disagree": 0, "too_close_to_tell": 1}, "mean_difference": 0.103, "mean_absolute_difference_as_percent_of_the_mean_size": 6.8, "mean_absolute_difference_in_changes_between_members_as_percent_of_their_mean_size": 4.5}, "CCSD(T) against ωB97M-V": {"on_each_member's_sign": {"agree": 6, "disagree": 0}, "on_each_pair's_order": {"agree": 14, "disagree": 0, "too_close_to_tell": 1}, "mean_difference": 0.095, "mean_absolute_difference_as_percent_of_the_mean_size": 6.2, "mean_absolute_difference_in_changes_between_members_as_percent_of_their_mean_size": 1.7}}}, {"quantity": "the threshold at 0 K of dissociative ionisation, in eV", "methods_and_checks": ["A threshold is the least energy that an electron has to bring for the parts at rest, with no barrier or resonance calculated, and a negative one means that the step gives out energy. Single points in PySCF, in a triple-zeta basis with diffuse functions (quadruple zeta for CCSD(T)), on ωB97X-D3(BJ) structures, with a shared spin–orbit shift and, unless the value is vertical, zero-point energy. A member may never have been made. Each ion has the lowest form that any start reached. Other isomers weren't searched for, and may lie lower. The check that follows covers only the members that are marked as within it. On 16 measured thresholds of dissociative ionisation (of halomethanes, three hydrides and three carbonyls), ωB97M-V is off by a mean of 0.25 eV (2.1%), which passes the limit of 3% that was set beforehand, as do its trends."], "members": [{"member": "e⁻ + GaH2F → GaHF⁺ + H + 2 e⁻ (X = H)", "ωB97M-V": 11.23, "PBE0-D3(BJ)": 11.17, "r²SCAN-D4": 11.29, "B2GP-PLYP-D3(BJ)": 11.18, "CCSD(T)": 11.3}, {"member": "e⁻ + GaMe2F → GaMeF⁺ + CH3 + 2 e⁻ (X = Me)", "ωB97M-V": 10.47, "PBE0-D3(BJ)": 10.41, "r²SCAN-D4": 10.34, "B2GP-PLYP-D3(BJ)": 10.42, "CCSD(T)": 10.55}, {"member": "e⁻ + GaFCl2 → GaFCl⁺ + Cl + 2 e⁻ (X = Cl)", "ωB97M-V": 12.73, "PBE0-D3(BJ)": 12.73, "r²SCAN-D4": 12.84, "B2GP-PLYP-D3(BJ)": 12.7, "CCSD(T)": 12.78}, {"member": "e⁻ + GaFBr2 → GaFBr⁺ + Br + 2 e⁻ (X = Br)", "ωB97M-V": 11.85, "PBE0-D3(BJ)": 11.94, "r²SCAN-D4": 12.06, "B2GP-PLYP-D3(BJ)": 11.91, "CCSD(T)": 11.95}, {"member": "e⁻ + GaFI2 → GaFI⁺ + I + 2 e⁻ (X = I)", "ωB97M-V": 10.85, "PBE0-D3(BJ)": 10.98, "r²SCAN-D4": 11.05, "B2GP-PLYP-D3(BJ)": 10.93, "CCSD(T)": 10.9}, {"member": "e⁻ + GaF(OH)2 → GaF(OH)⁺ + OH + 2 e⁻ (X = OH, hydroxo)", "ωB97M-V": 12.72, "PBE0-D3(BJ)": 12.64, "r²SCAN-D4": 12.72, "B2GP-PLYP-D3(BJ)": 12.76, "CCSD(T)": 12.87}], "agreement": {"margin": 0.05, "all methods": {"on_each_member's_sign": {"agree": 6, "disagree": 0}, "on_each_pair's_order": {"agree": 14, "disagree": 1}}, "PBE0-D3(BJ) against ωB97M-V": {"on_each_member's_sign": {"agree": 6, "disagree": 0}, "on_each_pair's_order": {"agree": 14, "disagree": 0, "too_close_to_tell": 1}, "mean_difference": 0.00333, "mean_absolute_difference_as_percent_of_the_mean_size": 0.6, "mean_absolute_difference_in_changes_between_members_as_percent_of_their_mean_size": 8.9}, "r²SCAN-D4 against ωB97M-V": {"on_each_member's_sign": {"agree": 6, "disagree": 0}, "on_each_pair's_order": {"agree": 14, "disagree": 0, "too_close_to_tell": 1}, "mean_difference": 0.075, "mean_absolute_difference_as_percent_of_the_mean_size": 1.0, "mean_absolute_difference_in_changes_between_members_as_percent_of_their_mean_size": 13.4}, "B2GP-PLYP-D3(BJ) against ωB97M-V": {"on_each_member's_sign": {"agree": 6, "disagree": 0}, "on_each_pair's_order": {"agree": 14, "disagree": 0, "too_close_to_tell": 1}, "mean_difference": 0.00833, "mean_absolute_difference_as_percent_of_the_mean_size": 0.4, "mean_absolute_difference_in_changes_between_members_as_percent_of_their_mean_size": 6.0}, "CCSD(T) against ωB97M-V": {"on_each_member's_sign": {"agree": 6, "disagree": 0}, "on_each_pair's_order": {"agree": 14, "disagree": 0, "too_close_to_tell": 1}, "mean_difference": 0.0833, "mean_absolute_difference_as_percent_of_the_mean_size": 0.7, "mean_absolute_difference_in_changes_between_members_as_percent_of_their_mean_size": 3.8}}}, {"quantity": "the threshold at 0 K of dissociative attachment, with the electron on what remains, in eV", "methods_and_checks": ["A threshold is the least energy that an electron has to bring for the parts at rest, with no barrier or resonance calculated, and a negative one means that the step gives out energy. Single points in PySCF, in a triple-zeta basis with diffuse functions (quadruple zeta for CCSD(T)), on ωB97X-D3(BJ) structures, with a shared spin–orbit shift and, unless the value is vertical, zero-point energy. A member may never have been made. Each ion has the lowest form that any start reached. Other isomers weren't searched for, and may lie lower. Thresholds of attachment aren't checked against measurements."], "members": [{"member": "e⁻ + GaH2F → GaHF⁻ + H (X = H)", "ωB97M-V": 1.58, "PBE0-D3(BJ)": 1.55, "r²SCAN-D4": 1.61, "B2GP-PLYP-D3(BJ)": 1.63, "CCSD(T)": 1.65}, {"member": "e⁻ + GaMe2F → GaMeF⁻ + CH3 (X = Me)", "ωB97M-V": 1.55, "PBE0-D3(BJ)": 1.57, "r²SCAN-D4": 1.43, "B2GP-PLYP-D3(BJ)": 1.58, "CCSD(T)": 1.57}, {"member": "e⁻ + GaFCl2 → GaFCl⁻ + Cl (X = Cl)", "ωB97M-V": 1.06, "PBE0-D3(BJ)": 1.15, "r²SCAN-D4": 1.2, "B2GP-PLYP-D3(BJ)": 1.14, "CCSD(T)": 1.15}, {"member": "e⁻ + GaFBr2 → GaFBr⁻ + Br (X = Br)", "ωB97M-V": 0.34, "PBE0-D3(BJ)": 0.54, "r²SCAN-D4": 0.59, "B2GP-PLYP-D3(BJ)": 0.53, "CCSD(T)": 0.48}, {"member": "e⁻ + GaFI2 → GaFI⁻ + I (X = I)", "ωB97M-V": -0.4, "PBE0-D3(BJ)": -0.16, "r²SCAN-D4": -0.14, "B2GP-PLYP-D3(BJ)": -0.14, "CCSD(T)": -0.26}, {"member": "e⁻ + GaF(OH)2 → GaF(OH)⁻ + OH (X = OH, hydroxo)", "ωB97M-V": 1.71, "PBE0-D3(BJ)": 1.74, "r²SCAN-D4": 1.75, "B2GP-PLYP-D3(BJ)": 1.86, "CCSD(T)": 1.9}], "agreement": {"margin": 0.05, "all methods": {"on_each_member's_sign": {"agree": 6, "disagree": 0}, "on_each_pair's_order": {"agree": 14, "disagree": 0, "too_close_to_tell": 1}}, "PBE0-D3(BJ) against ωB97M-V": {"on_each_member's_sign": {"agree": 6, "disagree": 0}, "on_each_pair's_order": {"agree": 14, "disagree": 0, "too_close_to_tell": 1}, "mean_difference": 0.0917, "mean_absolute_difference_as_percent_of_the_mean_size": 9.2, "mean_absolute_difference_in_changes_between_members_as_percent_of_their_mean_size": 13.2}, "r²SCAN-D4 against ωB97M-V": {"on_each_member's_sign": {"agree": 6, "disagree": 0}, "on_each_pair's_order": {"agree": 14, "disagree": 0, "too_close_to_tell": 1}, "mean_difference": 0.1, "mean_absolute_difference_as_percent_of_the_mean_size": 12.7, "mean_absolute_difference_in_changes_between_members_as_percent_of_their_mean_size": 18.0}, "B2GP-PLYP-D3(BJ) against ωB97M-V": {"on_each_member's_sign": {"agree": 6, "disagree": 0}, "on_each_pair's_order": {"agree": 14, "disagree": 0, "too_close_to_tell": 1}, "mean_difference": 0.127, "mean_absolute_difference_as_percent_of_the_mean_size": 11.4, "mean_absolute_difference_in_changes_between_members_as_percent_of_their_mean_size": 11.1}, "CCSD(T) against ωB97M-V": {"on_each_member's_sign": {"agree": 6, "disagree": 0}, "on_each_pair's_order": {"agree": 14, "disagree": 0, "too_close_to_tell": 1}, "mean_difference": 0.108, "mean_absolute_difference_as_percent_of_the_mean_size": 9.8, "mean_absolute_difference_in_changes_between_members_as_percent_of_their_mean_size": 7.5}}}]}